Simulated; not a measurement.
{"formula": "V4Co2N", "space_group": "Fd-3m", "property": "vacancy", "of": {"defect": "N vacancy", "charge": 0}, "method": {"name": "r²SCAN supercell, relaxed in a fixed cell", "program": "dft", "known_error": "In 25 pure metals the vacancy's energy was 0.3 eV from the measured one on average and up to 1.1 eV off; no alloy or metallic compound was checked, and of magnetic compounds only two oxides, whose O vacancies were 0.3 and 0.9 eV too high."}, "notes": ["It is in a ferromagnetic supercell of 112 atoms that repeats every 10.8 Å.", "In the compound the chemical potential of N is at most its element's, and wherever it is lower, the vacancy costs less by as much.", "The remaining notes are on the crystal's structure and ground state.", "r²SCAN can give a metal moments that are too large, or that the real one lacks, and can choose the wrong order."], "structure": {"origin_choice": 2, "cell": {"a": 10.775}, "sites": [["V", "16c", 0, 0, 0], ["V", "48f", 0.4396, 0.125, 0.125], ["Co", "32e", 0.2083, 0.2083, 0.2083], ["N", "16d", 0.5, 0.5, 0.5]], "relaxed_in": "r²SCAN", "starting_structure": "a calculated one from the Materials Project"}, "values": {"formation_energy_with_its_atom_put_in_its_element_eV": 3.95, "the_same_with_no_atom_moved_eV": 3.97, "element_as": "N₂ molecules", "change_of_net_moment_muB": 3.4}, "ground_state": {"method": "r²SCAN", "program": "dft", "energy_above_hull_meV_per_atom": 3, "magnetic_order": "ferromagnetic"}, "notes_on_the_results": {"notes": ["Relaxing moves the nearest atoms: 6 V by 0.01 Å outwards.", "A learned potential (PET-OMat) gave DFT its first guess, and found no other low minimum by pushing the atoms around this vacancy."]}, "run_times": {"this_property": ["Choice of a supercell: 2 s on 16 vCPUs (AMD EPYC).", "The learned potential PET-OMat, relaxations of a supercell with a vacancy (111 atoms, 1 defect position): 62 s on 16 vCPUs (AMD EPYC).", "r²SCAN relaxation in a fixed cell, 2 runs (3×3×3 k-mesh, spin-polarised, 4 steps): 1.7 min (111 atoms) and 1.9 min (112 atoms) on 16 vCPUs (AMD EPYC).", "r²SCAN single point, 3 runs (spin-polarised): from 28 s (28 atoms, 8×8×8 k-mesh) to 4.2 min (111 atoms, 128 k-points) on 16 vCPUs, summing to 6.3 min.", "r²SCAN single point (28 atoms, 108 k-points, spin-polarised): 38 s on 4 vCPUs (AMD EPYC).", "Together these used 3.0 vCPU-hours.", "Its runs, timed or not, include those on the perfect crystal, but not any shared ones behind its element's energy."]}}